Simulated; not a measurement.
{"formula": "BiMnBr5", "space_group": "C2/c", "property": "relaxed structure and formation energy", "method": {"name": "r²SCAN+U+rVV10 (U = 1.7 eV on Mn)", "program": "dft", "known_error": "On oxides and halides with a U in our tests, it missed measured formation enthalpies by 0.03 eV per atom and volumes by 2% on average. Its competing phases and elements may have used any of our builds. Put on one zero, their energies agreed within 0.13 meV per atom in nine of ten, but about one magnetic run in fifty ended in another state."}, "notes": ["A learned potential took the relaxation's first steps, and DFT finished it. No distortion of lower symmetry was looked for, except any that an order of spins or orbitals brings, so the crystal may be unstable against one.", "The values with spin–orbit coupling rest on a further run, with no atom moved and the spins started along c. All the others leave it out. In our tests on four compounds of Pb, formation energies lay 0.12 eV per atom below measured enthalpies on average without the coupling, and 0.03 below with it.", "The hull is built from a list of measured and predicted phases of these elements, in the same method. Most of those were relaxed by a learned potential and then loosely by DFT, which in a few left the potential's cell as it was.", "The energies of the metals with a U, and of O₂, F₂ and Cl₂, each have a shift that is fitted to measured formation enthalpies.", "A label such as Br1 counts that element's sites, in the structure's order.", "Our list of phases has no other structure of this formula, so none was compared.", "In our tests on five chlorides and bromides, the gap in r²SCAN with a U was up to 1.5 eV too narrow.", "With spin–orbit coupling a gap in r²SCAN+U+rVV10 is usually too narrow, so it needn't be nearer the real one than the gap without.", "r²SCAN+U+rVV10 can choose the wrong magnetic order, or give one to a crystal that really has none."], "values": {"formation_energy_eV_per_atom": -0.906, "energy_above_hull_meV_per_atom": 99, "band_gap_eV": 2.27, "gap_is_direct": true, "least_direct_gap_eV": 2.27, "density_g_per_cm3": 4.49, "volume_Å3_per_atom": 35.06, "magnetic_order": "antiferromagnetic", "kind_of_order_is_decided_in_this_method": true, "net_moment_μB_per_formula_unit": 0.0, "formation_energy_with_spin_orbit_eV_per_atom": -0.852, "band_gap_with_spin_orbit_eV": 1.62, "dimensions_of_bonding": 3, "is_polar": false, "nearest_neighbours_Å": {"Mn–Br": 2.51, "Bi–Br": 2.85}, "neighbours": {"Bi": "6 Br (4 at 2.85 and 2 at 2.87 Å) [BiBr₆ octahedron, angles 85 to 95°]", "Mn": "4 Br (2 at 2.51 and 2 at 2.54 Å) [MnBr₄, with angles of 95, 99, 114 and 130°]", "Br1": "2 Bi at 2.85 Å (149° apart)", "Br2": "1 Mn at 2.54 Å and 1 Bi at 2.85 Å (Mn–Br–Bi 123°)", "Br3": "1 Mn at 2.51 Å and 1 Bi at 2.87 Å (Mn–Br–Bi 122°)"}, "lowest_mixture_of_other_formulas": [{"formula": "BiBr3", "space_group": "C2/m", "share_of_atoms": 0.571, "formation_energy_eV_per_atom": -0.814, "structure_is_from": "the Materials Project"}, {"formula": "MnBr2", "space_group": "P-3m1", "share_of_atoms": 0.429, "formation_energy_eV_per_atom": -1.259, "structure_is_from": "the Materials Project"}], "energy_above_that_mixture_meV_per_atom": 99}, "structure": {"cell": {"a": 10.674, "b": 9.653, "c": 10.85, "beta": 118.59}, "sites": [["Bi", "4c", 0.25, 0.25, 0], ["Mn", "4e", 0, 0.1473, 0.25], ["Br", "4e", 0, 0.6707, 0.25], ["Br", "8f", 0.1109, 0.3246, 0.1588], ["Br", "8f", 0.1744, 0.0376, 0.478]], "relaxed_in": "r²SCAN+U+rVV10 (U = 1.7 eV on Mn)", "before_relaxation": {"source": "a calculated one from the Alexandria database", "space_group": "C2/c", "cell": {"a": 10.925, "b": 10.618, "c": 10.789, "beta": 119.55}, "sites": [["Bi", "4c", 0.25, 0.25, 0], ["Mn", "4e", 0, 0.1297, 0.25], ["Br", "4e", 0, 0.6595, 0.25], ["Br", "8f", 0.1143, 0.2912, 0.1689], ["Br", "8f", 0.1772, 0.0153, 0.4666]]}}, "notes_on_the_results": {"notes": ["Through its 6 Br, Bi shares corners with 2 Bi (Bi–Br–Bi 149°) and 4 Mn. Through its 4 Br, Mn shares corners with 4 Bi.", "The formation energy is relative to rhombohedral Bi, Mn's fitted energy and solid Br₂.", "Occupations of the d shells' natural orbitals, out of 1 for each spin, with U = 1.7 eV on Mn: Mn, majority 1.00 × 3, 0.99 × 2 and minority 0.08 × 2, 0.06, 0.04, 0.03.", "The band gap is direct, at Γ. The conduction bands are as low at the zone-boundary point k = (0.5, 0.5, −0.5), to within 0.01 eV. Here k is in the reciprocal axes of the conventional cell."]}, "run_times": {"relaxation_and_ground_state": ["The learned potential PET-OMat, first guess at the structure, which DFT may not use (14 atoms): 12 s on 4 vCPUs (AMD EPYC).", "r²SCAN+U+rVV10 single point, 16 runs (spin-polarised): from 4 s (14 atoms, 40 k-points, light settings) to 18 s (28 atoms, 20 k-points, light settings) on 16 vCPUs, summing to 2.8 min.", "r²SCAN+U+rVV10 single point, 6 runs (14 atoms, spin-polarised, light settings): from 13 s (18 k-points) to 19 s (12 k-points) on 4 vCPUs (Intel Xeon), summing to 93 s.", "r²SCAN+U+rVV10 relaxation, 4 runs (14 atoms, spin-polarised): from 11 s (3×3×3 k-mesh, 7 steps) to 62 s (98 k-points, 2 steps) on 16 vCPUs, summing to 2.2 min.", "r²SCAN+U+rVV10 single point with band energies, 3 runs (14 atoms, spin-polarised): from 40 s (12 k-points, bands at 11 k-points) to 87 s (98 k-points, bands at 31 k-points) on 16 vCPUs (Intel Xeon), summing to 2.9 min.", "r²SCAN+U+rVV10+SOC single point with band energies, 2 runs (14 atoms, 12 k-points): 11 s (bands at 11 k-points) and 57 s (with a search for the band edges over many further k-points) on 16 vCPUs.", "Together these used 2.5 vCPU-hours."]}}